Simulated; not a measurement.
{"property": "XPS core-level shifts at a defect", "host": "cuprite Cu₂O", "formula": "Cu2O", "space_group": "Pn-3m", "defect": "Zn on a site of Cu next to a vacancy of O", "symbol": "Zn_Cu–v_O(+1)", "charge": 1, "series": ["Core-level shifts of Zn in cuprite Cu₂O", "Core-level shifts of the host's atoms around a guest on a site of Cu next to a vacancy of O in cuprite Cu₂O"], "method": "Every value is calculated by DFT, and not measured, in the plane-wave PAW program VASP 6.6.1. The cell has 120 sites, on a lattice from r²SCAN in our DFT code, with one mean-value k-point, a cutoff of 410 eV, a finer grid for the density than usual and the PAW files Cu, O and Zn. The start is the lowest state of this charge in an earlier search of many sites, shapes and spins, in r²SCAN and HSE06. Its relaxation is in the meta-GGA r²SCAN, as a closed shell. That state's bonds, charges and core levels are used to choose at most three atoms, within 5.5 Å of the defect. On that structure, r²SCAN, the screened hybrid HSE06 and the GGA PBEsol give each one's binding energy as the difference of two total energies (ΔSCF), without and with a whole core hole. Its electron leaves the cell, the valence electrons relax, and the atoms and the other core electrons are held. The hole has no spin, and there is no spin–orbit coupling. Such an energy holds a constant of the PAW file, so only its shift is given, from a reference in the same supercell. Our own code aligns each cell with the perfect one by its far atoms' core levels, and takes out the potential of a charged defect's images, as Kumagai and Oba's point charges (Phys. Rev. B 89, 195205) in the crystal's calculated static permittivity. Bader charges are from critic2, with the smooth valence density summed in the whole density's basins, so they can differ from all-electron ones. The warm-ups start from neutral atoms' density, which in a charged cell draws a harmless warning from VASP's mixer (BRMIX).", "definitions": "A positive shift is to a higher binding energy. It's that between two peaks of one sample, with one Fermi level, in the limit of few defects. A defect that moves the Fermi level also moves all the peaks together, which isn't counted. A charged defect's own potential is counted, with no screening by free carriers or by a nearby defect of the other sign. The initial-state part is from the Kohn–Sham core level in the ground state, and the screening part is the rest, which is negative where the electrons screen the hole better than at the reference. The final state is the one that an SCF with a closed shell reached, and there are no satellites, widths or intensities. Few atoms lie beside a dilute defect, so a shift doesn't show that its peak could be seen. A small v is a vacancy.", "lab_check": "This method missed its lab check, whose mark was a mean miss of 25%. On 36 shifts of a host's atom with one or two known bonds changed, r²SCAN's mean miss was 0.63 eV, or 56% of the measured shifts' mean size (59% in HSE06 and 52% in PBEsol). Of the 34 that were measured at 0.3 eV or more, it gave 33 the right sign and 1 almost no shift, but it gave the smaller shift of Si–H in silicon the wrong sign. All are lines of O, C, Si, Ge or As, so no metal's line was checked, and none was measured at a lone defect in a bulk crystal. They are of the same bond at a surface, at an interface or in a film, where its strain, screening and charge differ. Our shift was too large in 13 of the 14 where our defect was charged (mostly O–H), and too small in 15 of the 22 where it was neutral. On 6 shifts between two forms of a guest, mostly in heavily doped or implanted samples, r²SCAN's mean miss was 2.55 eV (89%), with every sign right. Most of that miss is from two shifts in SiO₂ between forms of opposite charge, which it made about 2.5 times too large.", "known_error": "In our tests in r²SCAN, a cell about twice as large moved 35 shifts at 16 charged defects by a mean 0.02 eV (1.5% of their mean size) and at most 0.08, and 12 shifts at 6 neutral ones by a mean 0.04 eV (6%) and at most 0.15, at a deep defect in silicon. A cutoff of 600 eV with harder PAW files for the light elements moved 20 shifts by a mean 0.01 eV (0.7%). Like atoms' core levels in the perfect cells differ by up to 0.04 eV, and mostly by under 0.01, so a shift of under 0.1 eV means little. Searching 61 defects again, with three times the random moves, found a lower state at 7 of their 183 stable charges (4%).", "lines": [{"line": "Zn 2p", "atom": "Zn1", "which": "the defect's own Zn", "neighbours_in_r²SCAN": "1 O at 1.93 Å and 3 Cu at 2.46 to 2.48 Å", "Bader_charge_in_r²SCAN_e": 0.59, "against": "the line of Zn_Cu(+1) in the same crystal", "note": "With the hole in the reference the lowest empty level lies only 0.05 eV in r²SCAN above the highest filled one, at this k-point, and the far atoms feel only part of the charge that they do of a hole in the perfect crystal (66% in r²SCAN). So some charge may have fallen towards that hole, or another final state may lie close by, and this shift is less sure.", "shift_eV": {"r²SCAN": -0.29, "HSE06": -0.34}, "no_value": {"PBEsol": "Its reference gave no value. With the core hole, the far atoms feel about half of the usual charge or less, by a rough test of ours. So unless a filled defect level is only polarised, the valence band may have given the defect much of an electron, leaving a hole spread over the cell, whose energy this cell can't give."}, "agreement_between_methods": "The two methods agree on the sign. They span 0.05 eV, or 16% of their mean size.", "parts_in_r²SCAN_eV": {"initial_state": -0.2, "screening": -0.09}, "alignment_and_images_included_in_r²SCAN_eV": -0.06, "reference_sites_in_r²SCAN": [{"neighbours": "2 O at 1.85 Å", "Bader_charge_e": 1.02}]}, {"line": "Cu 2p", "atom": "Cu4", "which": "the Cu whose bonds the defect changes most, or one of several such, which is on or near a site of its own, 1.5 Å from the nearest part of the defect", "neighbours_in_r²SCAN": "1 O at 1.93 Å, 2 Cu at 2.42 to 2.43 Å and 1 Zn at 2.48 Å", "Bader_charge_in_r²SCAN_e": 0.26, "against": "the line of Cu in the perfect crystal", "shift_eV": {"r²SCAN": 0.76, "HSE06": 0.89, "PBEsol": 0.71}, "agreement_between_methods": "The three methods agree on the sign. They span 0.18 eV, or 23% of their mean size.", "parts_in_r²SCAN_eV": {"initial_state": 0.81, "screening": -0.05}, "alignment_and_images_included_in_r²SCAN_eV": 0.36, "reference_sites_in_r²SCAN": [{"neighbours": "2 O at 1.84 Å", "Bader_charge_e": 0.55}]}, {"line": "O 1s", "atom": "O5", "which": "the O whose bonds the defect changes most, or one of several such, which is on or near a site of its own, 1.9 Å from the nearest part of the defect", "neighbours_in_r²SCAN": "3 Cu at 1.86 to 1.87 Å and 1 Zn at 1.93 Å", "Bader_charge_in_r²SCAN_e": -1.14, "against": "the line of O in the perfect crystal", "shift_eV": {"r²SCAN": 0.41, "HSE06": 0.55, "PBEsol": 0.37}, "agreement_between_methods": "The three methods agree on the sign. They span 0.18 eV, or 41% of their mean size.", "parts_in_r²SCAN_eV": {"initial_state": 0.52, "screening": -0.11}, "alignment_and_images_included_in_r²SCAN_eV": 0.35, "reference_sites_in_r²SCAN": [{"neighbours": "4 Cu at 1.84 Å", "Bader_charge_e": -1.1}]}], "structure_in_r²SCAN": {"shape": "One Zn lies 0.40 Å from a 2-fold site of Cu, with 1 O at 1.93 Å and 3 Cu at 2.46 to 2.48 Å. A 4-fold site of O is empty, 1.44 Å from the Zn. Of the host's other atoms, these have drawn together: Cu–Cu from 3.00 to 2.43 Å, Cu–Cu from 3.00 to 2.43 Å and Cu–Cu from 3.00 to 2.42 Å.", "largest_force_eV_per_Å": 0.03, "triplet_above_the_closed_shell_at_this_structure_and_k_point_eV": 0.96, "nearest_and_most_shifted_atoms": {"columns": "atom, x, y and z (Å from the defect's middle), Bader charge (e), and initial-state shift (eV; Cu 2p, O 1s and Zn 2p) from its own site in the perfect crystal, or for one of the defect's own atoms from its reference", "rows": ["Zn1 0.415 0.417 0.416 +0.59 -0.20", "Cu2 -1.328 -1.325 0.388 +0.26 +0.81", "Cu3 0.391 -1.321 -1.336 +0.26 +0.79", "Cu4 -1.340 0.381 -1.330 +0.26 +0.81", "O5 1.528 1.539 1.524 -1.14 +0.52", "Cu6 -1.472 0.632 2.739 +0.56 +0.73", "Cu7 0.628 -1.476 2.746 +0.57 +0.73", "Cu8 2.749 0.628 -1.479 +0.56 +0.73", "Cu9 2.750 -1.477 0.623 +0.56 +0.72", "Cu10 -1.483 2.757 0.621 +0.56 +0.69", "Cu11 0.632 2.755 -1.484 +0.56 +0.69", "Cu12 2.673 0.622 2.675 +0.55 +0.44", "Cu13 2.679 2.686 0.611 +0.55 +0.44", "Cu14 0.619 2.692 2.675 +0.55 +0.42", "O15 -2.393 -2.401 1.579 -1.10 +0.27", "Cu16 -1.444 -1.461 -3.532 +0.57 +0.67"]}, "references": {"Zn_Cu(+1)": "One Zn lies on a 2-fold site of Cu, with 2 O at 1.85 Å."}, "primitive_cell_Å": ["4.2470 0.0000 0.0000", "0.0000 4.2470 0.0000", "0.0000 0.0000 4.2470"], "supercell_matrix": [[-2, 1, 2], [2, -2, 1], [2, 1, 2]], "nearest_image_Å": 12.7}, "run_times": ["r²SCAN relaxation in VASP, with core levels and a triplet's single point, 2 runs (119 to 120 atoms): 1,241 to 1,262 s each on 16 vCPUs (AMD EPYC, Intel Xeon).", "r²SCAN relaxation of the perfect cell in VASP, with core levels (120 atoms): 454 s on 16 vCPUs (AMD EPYC).", "r²SCAN single point in VASP, and its Bader charges in critic2, 3 runs (119 to 120 atoms): 435 to 458 s each on 16 vCPUs (AMD EPYC, Intel Xeon).", "r²SCAN single points without a core hole and with each, in VASP, from a semilocal warm-up, 4 runs (119 to 120 atoms): 516 to 1,418 s each on 16 vCPUs (AMD EPYC, Intel Xeon).", "HSE06 single point without a core hole, in VASP, from a semilocal warm-up, 3 runs (119 to 120 atoms): 1,558 to 2,066 s each on 16 vCPUs (AMD EPYC, Intel Xeon).", "HSE06 single point with a core hole, in VASP, from a semilocal warm-up, 6 runs (119 to 120 atoms): 1,105 to 2,310 s each on 16 vCPUs (AMD EPYC, Intel Xeon).", "PBEsol single points without a core hole and with each, in VASP, from a semilocal warm-up, 4 runs (119 to 120 atoms): 308 to 1,241 s each on 16 vCPUs (AMD EPYC, Intel Xeon).", "PBEsol single point without a core hole, in VASP, from a semilocal warm-up (120 atoms): 175 s on 16 vCPUs (AMD EPYC)."]}